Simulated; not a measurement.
{"material": "amorphous Ba₂Nd₂O₅ on 4H-SiC", "family": "amorphous insulators on GaN and silicon carbide", "design": {"channel": "4H-SiC", "host": "Nd", "guest": "Ba", "share": 0.5, "nitrogen": 0}, "what": "one periodic stack of amorphous Ba₂Nd₂O₅ and 4H-SiC(0001), with two interfaces", "formula": "Ba18Nd18C120H24O57Si120", "method": "Quenched from the melt with the learned potential PET-MAD, and partly relaxed in r²SCAN (our DFT code) with the channel's inner planes held. The barriers use this stack's line-up, HSE06 edges for the channel, and dielectric-dependent PBE0 edges for the vibrating glass. The channel is two mirrored halves, whose backs are capped with hydrogen and face each other across a gap.", "check_against_measurements": {"summary": "Barriers for holes were compared with 18 photoemission values from three groups, mostly of simple oxides on GaN. A change of insulator within one group's values was 0.63 eV off, against 1.03 eV for predicting no change, but among the metal oxides alone it was hardly better than predicting no change. Barriers for electrons failed the same check (1.6 eV off, no better than no change), and oxynitrides, the interface's own dipole and the other properties are unchecked.", "properties": {"barrier for holes": {"bar": "missed, with an error in a change of 0.63 eV, where 0.5 was allowed and predicting no change gives 1.03", "least_change_taken_as_resolved": "0.65 eV"}}, "failed": {"barrier for electrons": "an error in a change of 1.63 eV, against a bar of 0.50 and 1.60 for predicting no change"}}, "known_limit": "Against 12 measured cases on GaN and SiC, ten of this method's conduction edges were within about 0.8 eV, as often high as low. MgO's was about 3 eV too low, and that of an oxide of Al and Ti 1.5 eV too high. So a change in the barrier for electrons between insulators was no better than predicting none. Where our DFT code holds a lanthanide's 4f shell in the core, it uses pslibrary's PAW files with an added f projector. That projector was set by agreement with VASP, so a repeat in VASP isn't wholly independent.", "caveats": ["The learned potential treated Nd as La. DFT has Nd with its 4f shell in the core, so the edges leave out any 4f levels.", "By our own rule, a cell is partly crystallised if its cations' strongest Bragg peak is over half a perfect crystal's. Glassy ones have 0.15 to 0.4 of it, and some lie between.", "The hybrid's gaps of these glasses can miss those of real films by about 2 eV either way. Silica's is 9.9 eV against a measured 8.9 (Afanas'ev and Stesmans, 2000), and MgO's barriers on GaN are 2.3 eV for holes and 0.1 for electrons, against a measured 1.2 and 2.8 (Supardan and colleagues, 2019)."], "quench_ps": 13.8, "partly_crystallised": false, "strongest_bragg_peak_of_the_cations": 0.232, "barriers_ev": {"electrons": 0.143, "holes": 0.848}, "r2scan_gap_at_one_k_point_ev": 0.853, "largest_force_left_ev_angstrom": 0.406, "structure_from_learned_potential": {"lattice_angstrom": [[9.228, 5.328, 0.0], [-9.228, 5.328, 0.0], [0.0, 0.0, 49.373]], "sites_fractional": [["Si", 0.0014, 0.5029, 0.5563], ["Si", 0.1681, 0.837, 0.5569], ["Si", 0.9995, 0.0013, 0.5568], ["Si", 0.1751, 0.3351, 0.5555], ["Si", 0.3352, 0.6683, 0.5556], ["Si", 0.3396, 0.1705, 0.5561], ["Si", 0.5021, 0.5015, 0.55], ["Si", 0.6675, 0.8354, 0.5556], ["Si", 0.504, 0.0034, 0.5566], ["Si", 0.6711, 0.3418, 0.5549], ["Si", 0.8308, 0.6689, 0.5558], ["Si", 0.8364, 0.1707, 0.5566], ["C", 0.1687, 0.6699, 0.5434], ["C", 0.336, 0.0015, 0.5433], ["C", 0.1691, 0.1662, 0.5431], ["C", 0.3345, 0.5031, 0.5414], ["C", 0.5011, 0.8355, 0.5428], ["C", 0.5021, 0.3346, 0.5413], ["C", 0.6683, 0.6708, 0.5413], ["C", 0.8343, 0.0028, 0.5431], ["C", 0.6698, 0.1708, 0.5432], ["C", 0.8374, 0.5055, 0.5422], ["C", 0.0008, 0.8354, 0.5435], ["C", 0.0046, 0.3359, 0.5436], ["Si", 0.1668, 0.6675, 0.5047], ["Si", 0.3335, 0.9999, 0.5048], ["Si", 0.1666, 0.166, 0.5046], ["Si", 0.3332, 0.5005, 0.5034], ["Si", 0.5, 0.8339, 0.5045], ["Si", 0.5001, 0.3331, 0.5034], ["Si", 0.6671, 0.6675, 0.5034], ["Si", 0.8336, 0.0007, 0.5046], ["Si", 0.6672, 0.1671, 0.5046], ["Si", 0.8345, 0.5012, 0.5043], ["Si", 0.0004, 0.8338, 0.5048], ["Si", 0.0005, 0.3335, 0.5048], ["C", 0.1667, 0.5, 0.4914], ["C", 0.3333, 0.8333, 0.4914], ["C", 0.1667, 1.0, 0.4914], ["C", 0.3333, 0.3333, 0.4914], ["C", 0.5, 0.6667, 0.4914], ["C", 0.5, 0.1667, 0.4914], ["C", 0.6667, 0.5, 0.4914], ["C", 0.8333, 0.8333, 0.4914], ["C", 0.6667, 1.0, 0.4914], ["C", 0.8333, 0.3333, 0.4914], ["C", 0.0, 0.6667, 0.4914], ["C", 0.0, 0.1667, 0.4914], ["Si", 0.1667, 0.5, 0.4531], ["Si", 0.3333, 0.8333, 0.4531], ["Si", 0.1667, 1.0, 0.4531], ["Si", 0.3333, 0.3333, 0.4531], ["Si", 0.5, 0.6667, 0.4531], ["Si", 0.5, 0.1667, 0.4531], ["Si", 0.6667, 0.5, 0.4531], ["Si", 0.8333, 0.8333, 0.4531], ["Si", 0.6667, 1.0, 0.4531], ["Si", 0.8333, 0.3333, 0.4531], ["Si", 0.0, 0.6667, 0.4531], ["Si", 0.0, 0.1667, 0.4531], ["C", 0.1667, 0.6667, 0.4403], ["C", 0.3333, 0.0, 0.4403], ["C", 0.1667, 0.1667, 0.4403], ["C", 0.3333, 0.5, 0.4403], ["C", 0.5, 0.8333, 0.4403], ["C", 0.5, 0.3333, 0.4403], ["C", 0.6667, 0.6667, 0.4403], ["C", 0.8333, 0.0, 0.4403], ["C", 0.6667, 0.1667, 0.4403], ["C", 0.8333, 0.5, 0.4403], ["C", 0.0, 0.8333, 0.4403], ["C", 0.0, 0.3333, 0.4403], ["Si", 0.1667, 0.6667, 0.402], ["Si", 0.3333, 0.0, 0.402], ["Si", 0.1667, 0.1667, 0.402], ["Si", 0.3333, 0.5, 0.402], ["Si", 0.5, 0.8333, 0.402], ["Si", 0.5, 0.3333, 0.402], ["Si", 0.6667, 0.6667, 0.402], ["Si", 0.8333, 0.0, 0.402], ["Si", 0.6667, 0.1667, 0.402], ["Si", 0.8333, 0.5, 0.402], ["Si", 0.0, 0.8333, 0.402], ["Si", 0.0, 0.3333, 0.402], ["C", 1.0, 0.5, 0.3894], ["C", 0.1667, 0.8333, 0.3894], ["C", 0.0, 0.0, 0.3894], ["C", 0.1667, 0.3333, 0.3894], ["C", 0.3333, 0.6667, 0.3894], ["C", 0.3333, 0.1667, 0.3894], ["C", 0.5, 0.5, 0.3894], ["C", 0.6667, 0.8333, 0.3894], ["C", 0.5, 1.0, 0.3894], ["C", 0.6667, 0.3333, 0.3894], ["C", 0.8333, 0.6667, 0.3894], ["C", 0.8333, 0.1667, 0.3894], ["Si", 1.0, 0.5, 0.3511], ["Si", 0.1667, 0.8333, 0.3511], ["Si", 0.0, 0.0, 0.3511], ["Si", 0.1667, 0.3333, 0.3511], ["Si", 0.3333, 0.6667, 0.3511], ["Si", 0.3333, 0.1667, 0.3511], ["Si", 0.5, 0.5, 0.3511], ["Si", 0.6667, 0.8333, 0.3511], ["Si", 0.5, 1.0, 0.3511], ["Si", 0.6667, 0.3333, 0.3511], ["Si", 0.8333, 0.6667, 0.3511], ["Si", 0.8333, 0.1667, 0.3511], ["C", 0.1667, 0.6667, 0.3383], ["C", 0.3333, 0.0, 0.3383], ["C", 0.1667, 0.1667, 0.3383], ["C", 0.3333, 0.5, 0.3383], ["C", 0.5, 0.8333, 0.3383], ["C", 0.5, 0.3333, 0.3383], ["C", 0.6667, 0.6667, 0.3383], ["C", 0.8333, 0.0, 0.3383], ["C", 0.6667, 0.1667, 0.3383], ["C", 0.8333, 0.5, 0.3383], ["C", 0.0, 0.8333, 0.3383], ["C", 0.0, 0.3333, 0.3383], ["H", 0.1667, 0.6667, 0.3166], ["H", 0.3333, 0.0, 0.3166], ["H", 0.1667, 0.1667, 0.3166], ["H", 0.3333, 0.5, 0.3166], ["H", 0.5, 0.8333, 0.3166], ["H", 0.5, 0.3333, 0.3166], ["H", 0.6667, 0.6667, 0.3166], ["H", 0.8333, 0.0, 0.3166], ["H", 0.6667, 0.1667, 0.3166], ["H", 0.8333, 0.5, 0.3166], ["H", 0.0, 0.8333, 0.3166], ["H", 0.0, 0.3333, 0.3166], ["Si", 0.9958, 0.5009, 1.0], ["Si", 0.1662, 0.8295, 0.0038], ["Si", 0.0031, 0.0017, 0.9985], ["Si", 0.1662, 0.3336, 0.9975], ["Si", 0.3318, 0.6686, 0.9977], ["Si", 0.3304, 0.1604, 0.9995], ["Si", 0.5004, 0.5007, 0.9975], ["Si", 0.6711, 0.8383, 0.9985], ["Si", 0.5008, 0.9991, 0.011], ["Si", 0.6595, 0.3297, 0.9985], ["Si", 0.836, 0.67, 0.9981], ["Si", 0.8347, 0.1683, 0.9987], ["C", 0.1667, 0.6635, 0.0135], ["C", 0.333, 0.9981, 0.0147], ["C", 0.1673, 0.1675, 0.012], ["C", 0.3335, 0.5022, 0.011], ["C", 0.5002, 0.8312, 0.0129], ["C", 0.4958, 0.3314, 0.012], ["C", 0.6676, 0.6689, 0.0114], ["C", 0.8362, 0.0022, 0.0121], ["C", 0.6672, 0.1677, 0.0134], ["C", 0.8278, 0.4985, 0.0121], ["C", 0.0006, 0.835, 0.0131], ["C", 0.9999, 0.3345, 0.0121], ["Si", 0.1664, 0.6655, 0.0513], ["Si", 0.332, 0.9999, 0.0527], ["Si", 0.1667, 0.1676, 0.0503], ["Si", 0.3329, 0.4999, 0.0498], ["Si", 0.5, 0.8309, 0.0518], ["Si", 0.4992, 0.334, 0.0502], ["Si", 0.6672, 0.6669, 0.05], ["Si", 0.8348, 0.0004, 0.0503], ["Si", 0.6685, 0.1687, 0.0519], ["Si", 0.8318, 0.5, 0.0503], ["Si", 0.9998, 0.8333, 0.051], ["Si", 0.0006, 0.3334, 0.0503], ["C", 0.1667, 0.5, 0.0636], ["C", 0.3333, 0.8333, 0.0636], ["C", 0.1667, 1.0, 0.0636], ["C", 0.3333, 0.3333, 0.0636], ["C", 0.5, 0.6667, 0.0636], ["C", 0.5, 0.1667, 0.0636], ["C", 0.6667, 0.5, 0.0636], ["C", 0.8333, 0.8333, 0.0636], ["C", 0.6667, 1.0, 0.0636], ["C", 0.8333, 0.3333, 0.0636], ["C", 0.0, 0.6667, 0.0636], ["C", 0.0, 0.1667, 0.0636], ["Si", 0.1667, 0.5, 0.102], ["Si", 0.3333, 0.8333, 0.102], ["Si", 0.1667, 1.0, 0.102], ["Si", 0.3333, 0.3333, 0.102], ["Si", 0.5, 0.6667, 0.102], ["Si", 0.5, 0.1667, 0.102], ["Si", 0.6667, 0.5, 0.102], ["Si", 0.8333, 0.8333, 0.102], ["Si", 0.6667, 1.0, 0.102], ["Si", 0.8333, 0.3333, 0.102], ["Si", 0.0, 0.6667, 0.102], ["Si", 0.0, 0.1667, 0.102], ["C", 0.1667, 0.6667, 0.1148], ["C", 0.3333, 0.0, 0.1148], ["C", 0.1667, 0.1667, 0.1148], ["C", 0.3333, 0.5, 0.1148], ["C", 0.5, 0.8333, 0.1148], ["C", 0.5, 0.3333, 0.1148], ["C", 0.6667, 0.6667, 0.1148], ["C", 0.8333, 0.0, 0.1148], ["C", 0.6667, 0.1667, 0.1148], ["C", 0.8333, 0.5, 0.1148], ["C", 0.0, 0.8333, 0.1148], ["C", 0.0, 0.3333, 0.1148], ["Si", 0.1667, 0.6667, 0.153], ["Si", 0.3333, 0.0, 0.153], ["Si", 0.1667, 0.1667, 0.153], ["Si", 0.3333, 0.5, 0.153], ["Si", 0.5, 0.8333, 0.153], ["Si", 0.5, 0.3333, 0.153], ["Si", 0.6667, 0.6667, 0.153], ["Si", 0.8333, 0.0, 0.153], ["Si", 0.6667, 0.1667, 0.153], ["Si", 0.8333, 0.5, 0.153], ["Si", 0.0, 0.8333, 0.153], ["Si", 0.0, 0.3333, 0.153], ["C", 1.0, 0.5, 0.1656], ["C", 0.1667, 0.8333, 0.1656], ["C", 0.0, 0.0, 0.1656], ["C", 0.1667, 0.3333, 0.1656], ["C", 0.3333, 0.6667, 0.1656], ["C", 0.3333, 0.1667, 0.1656], ["C", 0.5, 0.5, 0.1656], ["C", 0.6667, 0.8333, 0.1656], ["C", 0.5, 1.0, 0.1656], ["C", 0.6667, 0.3333, 0.1656], ["C", 0.8333, 0.6667, 0.1656], ["C", 0.8333, 0.1667, 0.1656], ["Si", 1.0, 0.5, 0.204], ["Si", 0.1667, 0.8333, 0.204], ["Si", 0.0, 0.0, 0.204], ["Si", 0.1667, 0.3333, 0.204], ["Si", 0.3333, 0.6667, 0.204], ["Si", 0.3333, 0.1667, 0.204], ["Si", 0.5, 0.5, 0.204], ["Si", 0.6667, 0.8333, 0.204], ["Si", 0.5, 1.0, 0.204], ["Si", 0.6667, 0.3333, 0.204], ["Si", 0.8333, 0.6667, 0.204], ["Si", 0.8333, 0.1667, 0.204], ["C", 0.1667, 0.6667, 0.2168], ["C", 0.3333, 0.0, 0.2168], ["C", 0.1667, 0.1667, 0.2168], ["C", 0.3333, 0.5, 0.2168], ["C", 0.5, 0.8333, 0.2168], ["C", 0.5, 0.3333, 0.2168], ["C", 0.6667, 0.6667, 0.2168], ["C", 0.8333, 0.0, 0.2168], ["C", 0.6667, 0.1667, 0.2168], ["C", 0.8333, 0.5, 0.2168], ["C", 0.0, 0.8333, 0.2168], ["C", 0.0, 0.3333, 0.2168], ["H", 0.1667, 0.6667, 0.2384], ["H", 0.3333, 0.0, 0.2384], ["H", 0.1667, 0.1667, 0.2384], ["H", 0.3333, 0.5, 0.2384], ["H", 0.5, 0.8333, 0.2384], ["H", 0.5, 0.3333, 0.2384], ["H", 0.6667, 0.6667, 0.2384], ["H", 0.8333, 0.0, 0.2384], ["H", 0.6667, 0.1667, 0.2384], ["H", 0.8333, 0.5, 0.2384], ["H", 0.0, 0.8333, 0.2384], ["H", 0.0, 0.3333, 0.2384], ["Nd", 0.1897, 0.0672, 0.6218], ["Nd", 0.8428, 0.279, 0.8048], ["O", 0.5882, 0.4368, 0.7825], ["O", 0.3317, 0.5154, 0.9109], ["O", 0.1625, 0.3318, 0.9647], ["Ba", 0.5939, 0.272, 0.7457], ["O", 0.8229, 0.2199, 0.6464], ["O", 0.7501, 0.7589, 0.7574], ["Ba", 0.9059, 0.6235, 0.8639], ["Nd", 0.6287, 0.218, 0.6214], ["O", 0.3404, 0.6597, 0.5889], ["Nd", 0.9104, 0.4262, 0.6763], ["Ba", 0.2081, 0.9436, 0.698], ["O", 0.0106, 0.9987, 0.7189], ["O", 0.6644, 0.8254, 0.5884], ["O", 0.6416, 0.3041, 0.9664], ["Nd", 0.1291, 0.495, 0.9339], ["O", 0.8393, 0.1746, 0.5902], ["Nd", 0.1038, 0.1414, 0.7636], ["Nd", 0.8438, 0.7414, 0.7191], ["Ba", 0.6799, 0.9521, 0.7689], ["Nd", 0.0697, 0.3732, 0.6196], ["O", 0.8572, 0.6887, 0.9659], ["O", 0.2432, 0.1112, 0.7961], ["Ba", 0.341, 0.2764, 0.929], ["Ba", 0.4691, 0.5544, 0.7528], ["O", 0.7978, 0.4678, 0.7123], ["O", 0.3538, 0.2058, 0.7117], ["O", 0.6719, 0.3611, 0.587], ["O", 0.1068, 0.4549, 0.7025], ["Nd", 0.1235, 0.8718, 0.944], ["O", 0.2961, 0.6443, 0.8576], ["O", 0.662, 0.8536, 0.9663], ["O", 0.3355, 0.6902, 0.9652], ["Ba", 0.5721, 0.6696, 0.8596], ["Nd", 0.4938, 0.5872, 0.6104], ["Ba", 0.7559, 0.1953, 0.8728], ["Ba", 0.3771, 0.6388, 0.68], ["O", 0.1222, 0.1793, 0.8962], ["O", 0.9218, 0.0888, 0.7935], ["Ba", 0.8446, 0.656, 0.7924], ["O", 0.1821, 0.3801, 0.7616], ["O", 0.0118, 0.9965, 0.9658], ["O", 0.1682, 0.8401, 0.5905], ["Ba", 0.5423, 0.0289, 0.9463], ["O", 0.0902, 0.6937, 0.9114], ["O", 0.0449, 0.7318, 0.7396], ["O", 0.5646, 0.1223, 0.7988], ["O", 0.3709, 0.4567, 0.6475], ["Nd", 0.0232, 0.4943, 0.7451], ["Nd", 0.1866, 0.3828, 0.8711], ["O", 0.5887, 0.9087, 0.9046], ["O", 0.1795, 0.87, 0.8472], ["Ba", 0.2488, 0.5313, 0.8082], ["O", 0.9226, 0.3412, 0.9079], ["O", 0.5239, 0.7842, 0.6381], ["O", 0.8229, 0.7648, 0.8372], ["O", 0.403, 0.0571, 0.644], ["O", 0.0006, 0.523, 0.9678], ["Ba", 0.038, 0.0274, 0.8374], ["Nd", 0.2957, 0.8304, 0.8811], ["O", 0.8097, 0.6691, 0.5882], ["O", 0.5101, 0.0033, 0.5898], ["Nd", 0.5517, 0.6862, 0.9306], ["Ba", 0.9008, 0.0766, 0.9285], ["O", 0.0443, 0.1505, 0.6411], ["O", 0.3214, 0.9934, 0.9177], ["O", 0.5803, 0.6189, 0.7053], ["Ba", 0.1271, 0.2288, 0.6909], ["Ba", 0.7879, 0.4906, 0.9322], ["O", 0.1161, 0.5825, 0.6452], ["O", 0.6861, 0.6235, 0.9017], ["O", 0.0006, 0.5041, 0.5893], ["O", 0.319, 0.1148, 0.9681], ["O", 0.4252, 0.7453, 0.7808], ["Nd", 0.8096, 0.9994, 0.6217], ["O", 0.8199, 0.1694, 0.9667], ["O", 0.359, 0.1813, 0.5886], ["Nd", 0.4887, 0.2887, 0.8184], ["O", 0.8242, 0.2719, 0.7573], ["O", 0.2069, 0.3483, 0.588], ["Nd", 0.3458, 0.8351, 0.6217], ["O", 0.5054, 0.5018, 0.9649], ["O", 0.7198, 0.3705, 0.8408], ["Ba", 0.5401, 0.3991, 0.679], ["O", 0.9747, 0.2704, 0.844], ["Ba", 0.2953, 0.8943, 0.7981], ["O", 0.0064, 0.5219, 0.794], ["O", 0.7571, 0.4609, 0.6465], ["O", 0.3762, 0.4031, 0.8426], ["O", 0.0665, 0.8582, 0.6503], ["Nd", 0.95, 0.6559, 0.6211], ["O", 0.993, 0.0017, 0.59]]}, "structure_after_r2scan": {"lattice_angstrom": [[9.228, 5.328, 0.0], [-9.228, 5.328, 0.0], [0.0, 0.0, 49.373]], "sites_fractional": [["Si", 0.0006, 0.4996, 0.5566], ["Si", 0.1654, 0.8357, 0.5563], ["Si", 0.9969, 0.0002, 0.5561], ["Si", 0.1728, 0.3354, 0.5557], ["Si", 0.3318, 0.6721, 0.5551], ["Si", 0.3345, 0.1677, 0.5561], ["Si", 0.5017, 0.5002, 0.546], ["Si", 0.662, 0.8305, 0.5558], ["Si", 0.5017, 0.0024, 0.5565], ["Si", 0.6711, 0.3423, 0.5548], ["Si", 0.8345, 0.6689, 0.556], ["Si", 0.8345, 0.1688, 0.5563], ["C", 0.1649, 0.6679, 0.5429], ["C", 0.3345, 0.001, 0.5431], ["C", 0.1669, 0.1669, 0.543], ["C", 0.3354, 0.5047, 0.5421], ["C", 0.4997, 0.8354, 0.5426], ["C", 0.4997, 0.3328, 0.5414], ["C", 0.668, 0.6682, 0.5418], ["C", 0.8301, 0.9993, 0.5432], ["C", 0.6681, 0.1704, 0.5434], ["C", 0.8377, 0.5045, 0.5422], ["C", 0.9999, 0.8358, 0.5428], ["C", 0.0032, 0.3341, 0.5434], ["Si", 0.166, 0.6674, 0.5047], ["Si", 0.3331, 0.9996, 0.5048], ["Si", 0.1658, 0.1657, 0.5047], ["Si", 0.3329, 0.5008, 0.5031], ["Si", 0.4999, 0.8345, 0.5045], ["Si", 0.4997, 0.332, 0.5031], ["Si", 0.6679, 0.6677, 0.5032], ["Si", 0.8324, 0.0001, 0.5048], ["Si", 0.6672, 0.1671, 0.5048], ["Si", 0.8353, 0.5011, 0.5044], ["Si", 0.0005, 0.8336, 0.5047], ["Si", 0.0, 0.3328, 0.5048], ["C", 0.1667, 0.5, 0.4914], ["C", 0.3333, 0.8333, 0.4914], ["C", 0.1667, 1.0, 0.4914], ["C", 0.3333, 0.3333, 0.4914], ["C", 0.5, 0.6667, 0.4914], ["C", 0.5, 0.1667, 0.4914], ["C", 0.6667, 0.5, 0.4914], ["C", 0.8333, 0.8333, 0.4914], ["C", 0.6667, 1.0, 0.4914], ["C", 0.8333, 0.3333, 0.4914], ["C", 0.0, 0.6667, 0.4914], ["C", 0.0, 0.1667, 0.4914], ["Si", 0.1667, 0.5, 0.4531], ["Si", 0.3333, 0.8333, 0.4531], ["Si", 0.1667, 1.0, 0.4531], ["Si", 0.3333, 0.3333, 0.4531], ["Si", 0.5, 0.6667, 0.4531], ["Si", 0.5, 0.1667, 0.4531], ["Si", 0.6667, 0.5, 0.4531], ["Si", 0.8333, 0.8333, 0.4531], ["Si", 0.6667, 1.0, 0.4531], ["Si", 0.8333, 0.3333, 0.4531], ["Si", 0.0, 0.6667, 0.4531], ["Si", 0.0, 0.1667, 0.4531], ["C", 0.1667, 0.6667, 0.4403], ["C", 0.3333, 0.0, 0.4403], ["C", 0.1667, 0.1667, 0.4403], ["C", 0.3333, 0.5, 0.4403], ["C", 0.5, 0.8333, 0.4403], ["C", 0.5, 0.3333, 0.4403], ["C", 0.6667, 0.6667, 0.4403], ["C", 0.8333, 0.0, 0.4403], ["C", 0.6667, 0.1667, 0.4403], ["C", 0.8333, 0.5, 0.4403], ["C", 0.0, 0.8333, 0.4403], ["C", 0.0, 0.3333, 0.4403], ["Si", 0.1667, 0.6667, 0.402], ["Si", 0.3333, 0.0, 0.402], ["Si", 0.1667, 0.1667, 0.402], ["Si", 0.3333, 0.5, 0.402], ["Si", 0.5, 0.8333, 0.402], ["Si", 0.5, 0.3333, 0.402], ["Si", 0.6667, 0.6667, 0.402], ["Si", 0.8333, 0.0, 0.402], ["Si", 0.6667, 0.1667, 0.402], ["Si", 0.8333, 0.5, 0.402], ["Si", 0.0, 0.8333, 0.402], ["Si", 0.0, 0.3333, 0.402], ["C", 1.0, 0.5, 0.3894], ["C", 0.1667, 0.8333, 0.3894], ["C", 0.0, 0.0, 0.3894], ["C", 0.1667, 0.3333, 0.3894], ["C", 0.3333, 0.6667, 0.3894], ["C", 0.3333, 0.1667, 0.3894], ["C", 0.5, 0.5, 0.3894], ["C", 0.6667, 0.8333, 0.3894], ["C", 0.5, 1.0, 0.3894], ["C", 0.6667, 0.3333, 0.3894], ["C", 0.8333, 0.6667, 0.3894], ["C", 0.8333, 0.1667, 0.3894], ["Si", 1.0, 0.5, 0.3511], ["Si", 0.1667, 0.8333, 0.3511], ["Si", 0.0, 0.0, 0.3511], ["Si", 0.1667, 0.3333, 0.3511], ["Si", 0.3333, 0.6667, 0.3511], ["Si", 0.3333, 0.1667, 0.3511], ["Si", 0.5, 0.5, 0.3511], ["Si", 0.6667, 0.8333, 0.3511], ["Si", 0.5, 1.0, 0.3511], ["Si", 0.6667, 0.3333, 0.3511], ["Si", 0.8333, 0.6667, 0.3511], ["Si", 0.8333, 0.1667, 0.3511], ["C", 0.1667, 0.6667, 0.3383], ["C", 0.3333, 0.0, 0.3383], ["C", 0.1667, 0.1667, 0.3383], ["C", 0.3333, 0.5, 0.3383], ["C", 0.5, 0.8333, 0.3383], ["C", 0.5, 0.3333, 0.3383], ["C", 0.6667, 0.6667, 0.3383], ["C", 0.8333, 0.0, 0.3383], ["C", 0.6667, 0.1667, 0.3383], ["C", 0.8333, 0.5, 0.3383], ["C", 0.0, 0.8333, 0.3383], ["C", 0.0, 0.3333, 0.3383], ["H", 0.1667, 0.6667, 0.3166], ["H", 0.3333, 0.0, 0.3166], ["H", 0.1667, 0.1667, 0.3166], ["H", 0.3333, 0.5, 0.3166], ["H", 0.5, 0.8333, 0.3166], ["H", 0.5, 0.3333, 0.3166], ["H", 0.6667, 0.6667, 0.3166], ["H", 0.8333, 0.0, 0.3166], ["H", 0.6667, 0.1667, 0.3166], ["H", 0.8333, 0.5, 0.3166], ["H", 0.0, 0.8333, 0.3166], ["H", 0.0, 0.3333, 0.3166], ["Si", 0.9979, 0.503, 0.9994], ["Si", 0.167, 0.8321, 0.0108], ["Si", 0.0111, 0.0037, 0.9975], ["Si", 0.1696, 0.3371, 0.9977], ["Si", 0.3328, 0.6751, 0.998], ["Si", 0.3379, 0.1641, 0.9996], ["Si", 0.5001, 0.5011, 0.9972], ["Si", 0.6699, 0.836, 0.9977], ["Si", 0.504, 0.0, 0.0094], ["Si", 0.665, 0.3343, 0.9981], ["Si", 0.8356, 0.6689, 0.9979], ["Si", 0.8405, 0.1685, 0.9969], ["C", 0.1665, 0.6653, 0.0139], ["C", 0.3356, 0.9992, 0.0154], ["C", 0.1721, 0.1701, 0.0117], ["C", 0.3351, 0.5064, 0.0108], ["C", 0.5026, 0.8328, 0.013], ["C", 0.5004, 0.3344, 0.012], ["C", 0.6683, 0.6686, 0.011], ["C", 0.8393, 0.0013, 0.0106], ["C", 0.6708, 0.1684, 0.0118], ["C", 0.8315, 0.5006, 0.012], ["C", 0.0016, 0.8351, 0.0131], ["C", 0.0016, 0.336, 0.0115], ["Si", 0.1662, 0.6645, 0.0522], ["Si", 0.3336, 0.0008, 0.0536], ["Si", 0.1676, 0.1685, 0.05], ["Si", 0.3337, 0.501, 0.0496], ["Si", 0.5008, 0.8317, 0.0517], ["Si", 0.4999, 0.3349, 0.0501], ["Si", 0.6669, 0.6664, 0.0496], ["Si", 0.8355, 0.0007, 0.0495], ["Si", 0.6688, 0.1679, 0.0513], ["Si", 0.8317, 0.4997, 0.0502], ["Si", 0.9984, 0.8332, 0.0518], ["Si", 0.0, 0.3331, 0.0499], ["C", 0.1667, 0.5, 0.0636], ["C", 0.3333, 0.8333, 0.0636], ["C", 0.1667, 1.0, 0.0636], ["C", 0.3333, 0.3333, 0.0636], ["C", 0.5, 0.6667, 0.0636], ["C", 0.5, 0.1667, 0.0636], ["C", 0.6667, 0.5, 0.0636], ["C", 0.8333, 0.8333, 0.0636], ["C", 0.6667, 1.0, 0.0636], ["C", 0.8333, 0.3333, 0.0636], ["C", 0.0, 0.6667, 0.0636], ["C", 0.0, 0.1667, 0.0636], ["Si", 0.1667, 0.5, 0.102], ["Si", 0.3333, 0.8333, 0.102], ["Si", 0.1667, 1.0, 0.102], ["Si", 0.3333, 0.3333, 0.102], ["Si", 0.5, 0.6667, 0.102], ["Si", 0.5, 0.1667, 0.102], ["Si", 0.6667, 0.5, 0.102], ["Si", 0.8333, 0.8333, 0.102], ["Si", 0.6667, 1.0, 0.102], ["Si", 0.8333, 0.3333, 0.102], ["Si", 0.0, 0.6667, 0.102], ["Si", 0.0, 0.1667, 0.102], ["C", 0.1667, 0.6667, 0.1148], ["C", 0.3333, 0.0, 0.1148], ["C", 0.1667, 0.1667, 0.1148], ["C", 0.3333, 0.5, 0.1148], ["C", 0.5, 0.8333, 0.1148], ["C", 0.5, 0.3333, 0.1148], ["C", 0.6667, 0.6667, 0.1148], ["C", 0.8333, 0.0, 0.1148], ["C", 0.6667, 0.1667, 0.1148], ["C", 0.8333, 0.5, 0.1148], ["C", 0.0, 0.8333, 0.1148], ["C", 0.0, 0.3333, 0.1148], ["Si", 0.1667, 0.6667, 0.153], ["Si", 0.3333, 0.0, 0.153], ["Si", 0.1667, 0.1667, 0.153], ["Si", 0.3333, 0.5, 0.153], ["Si", 0.5, 0.8333, 0.153], ["Si", 0.5, 0.3333, 0.153], ["Si", 0.6667, 0.6667, 0.153], ["Si", 0.8333, 0.0, 0.153], ["Si", 0.6667, 0.1667, 0.153], ["Si", 0.8333, 0.5, 0.153], ["Si", 0.0, 0.8333, 0.153], ["Si", 0.0, 0.3333, 0.153], ["C", 1.0, 0.5, 0.1656], ["C", 0.1667, 0.8333, 0.1656], ["C", 0.0, 0.0, 0.1656], ["C", 0.1667, 0.3333, 0.1656], ["C", 0.3333, 0.6667, 0.1656], ["C", 0.3333, 0.1667, 0.1656], ["C", 0.5, 0.5, 0.1656], ["C", 0.6667, 0.8333, 0.1656], ["C", 0.5, 1.0, 0.1656], ["C", 0.6667, 0.3333, 0.1656], ["C", 0.8333, 0.6667, 0.1656], ["C", 0.8333, 0.1667, 0.1656], ["Si", 1.0, 0.5, 0.204], ["Si", 0.1667, 0.8333, 0.204], ["Si", 0.0, 0.0, 0.204], ["Si", 0.1667, 0.3333, 0.204], ["Si", 0.3333, 0.6667, 0.204], ["Si", 0.3333, 0.1667, 0.204], ["Si", 0.5, 0.5, 0.204], ["Si", 0.6667, 0.8333, 0.204], ["Si", 0.5, 1.0, 0.204], ["Si", 0.6667, 0.3333, 0.204], ["Si", 0.8333, 0.6667, 0.204], ["Si", 0.8333, 0.1667, 0.204], ["C", 0.1667, 0.6667, 0.2168], ["C", 0.3333, 0.0, 0.2168], ["C", 0.1667, 0.1667, 0.2168], ["C", 0.3333, 0.5, 0.2168], ["C", 0.5, 0.8333, 0.2168], ["C", 0.5, 0.3333, 0.2168], ["C", 0.6667, 0.6667, 0.2168], ["C", 0.8333, 0.0, 0.2168], ["C", 0.6667, 0.1667, 0.2168], ["C", 0.8333, 0.5, 0.2168], ["C", 0.0, 0.8333, 0.2168], ["C", 0.0, 0.3333, 0.2168], ["H", 0.1667, 0.6667, 0.2384], ["H", 0.3333, 0.0, 0.2384], ["H", 0.1667, 0.1667, 0.2384], ["H", 0.3333, 0.5, 0.2384], ["H", 0.5, 0.8333, 0.2384], ["H", 0.5, 0.3333, 0.2384], ["H", 0.6667, 0.6667, 0.2384], ["H", 0.8333, 0.0, 0.2384], ["H", 0.6667, 0.1667, 0.2384], ["H", 0.8333, 0.5, 0.2384], ["H", 0.0, 0.8333, 0.2384], ["H", 0.0, 0.3333, 0.2384], ["Nd", 0.1758, 0.0447, 0.6202], ["Nd", 0.8087, 0.2157, 0.8034], ["O", 0.5328, 0.3546, 0.7826], ["O", 0.2697, 0.526, 0.9091], ["O", 0.1671, 0.3364, 0.965], ["Ba", 0.5425, 0.1978, 0.7443], ["O", 0.8018, 0.1905, 0.6453], ["O", 0.7022, 0.6729, 0.7594], ["Ba", 0.9496, 0.5642, 0.8583], ["Nd", 0.6235, 0.2108, 0.6194], ["O", 0.3291, 0.6697, 0.5882], ["Nd", 0.8629, 0.3792, 0.6767], ["Ba", 0.1577, 0.8818, 0.6995], ["O", 0.9576, 0.924, 0.7221], ["O", 0.6486, 0.8075, 0.5885], ["O", 0.659, 0.3175, 0.966], ["Nd", 0.055, 0.4194, 0.9329], ["O", 0.836, 0.1699, 0.5899], ["Nd", 0.0663, 0.0718, 0.764], ["Nd", 0.7872, 0.661, 0.7201], ["Ba", 0.6482, 0.8782, 0.768], ["Nd", 0.0559, 0.3431, 0.6221], ["O", 0.8619, 0.6914, 0.9657], ["O", 0.2114, 0.0431, 0.7959], ["Ba", 0.3018, 0.2492, 0.9318], ["Ba", 0.4243, 0.4786, 0.7504], ["O", 0.7136, 0.3972, 0.7102], ["O", 0.3018, 0.1503, 0.7127], ["O", 0.6693, 0.3654, 0.5867], ["O", 0.0494, 0.3833, 0.7024], ["Nd", 0.129, 0.8071, 0.9481], ["O", 0.2355, 0.5928, 0.8527], ["O", 0.6507, 0.8422, 0.9653], ["O", 0.327, 0.7145, 0.9662], ["Ba", 0.5704, 0.6111, 0.857], ["Nd", 0.4462, 0.5756, 0.6109], ["Ba", 0.7337, 0.1521, 0.8709], ["Ba", 0.3118, 0.5871, 0.68], ["O", 0.0803, 0.1876, 0.9037], ["O", 0.8883, 0.0311, 0.7938], ["Ba", 0.7936, 0.5656, 0.794], ["O", 0.1334, 0.307, 0.759], ["O", 0.0339, 0.992, 0.9653], ["O", 0.1624, 0.8371, 0.5895], ["Ba", 0.55, 0.0537, 0.9433], ["O", 0.0631, 0.6555, 0.9131], ["O", 0.9967, 0.6452, 0.7311], ["O", 0.5402, 0.0544, 0.8018], ["O", 0.3005, 0.4214, 0.6443], ["Nd", 0.9854, 0.4235, 0.7451], ["Nd", 0.1727, 0.3588, 0.8696], ["O", 0.5382, 0.8726, 0.9038], ["O", 0.1955, 0.8533, 0.8527], ["Ba", 0.2104, 0.4505, 0.8057], ["O", 0.856, 0.3293, 0.9052], ["O", 0.4682, 0.7473, 0.6398], ["O", 0.8286, 0.7025, 0.8394], ["O", 0.4054, 0.0733, 0.6409], ["O", 0.0133, 0.5365, 0.9674], ["Ba", 0.0319, 0.9707, 0.8377], ["Nd", 0.2864, 0.7749, 0.887], ["O", 0.8241, 0.6744, 0.5883], ["O", 0.5066, 0.0001, 0.5898], ["Nd", 0.4863, 0.6641, 0.9321], ["Ba", 0.8682, 0.9976, 0.9305], ["O", 0.0202, 0.1067, 0.6416], ["O", 0.3014, 0.9505, 0.9204], ["O", 0.5363, 0.5703, 0.7041], ["Ba", 0.0673, 0.1622, 0.6933], ["Ba", 0.7576, 0.5022, 0.9292], ["O", 0.0617, 0.5233, 0.6482], ["O", 0.6063, 0.5901, 0.9046], ["O", 0.0004, 0.4931, 0.5897], ["O", 0.3442, 0.1172, 0.969], ["O", 0.3939, 0.675, 0.7801], ["Nd", 0.8004, 0.9884, 0.6188], ["O", 0.8393, 0.1705, 0.9642], ["O", 0.3486, 0.1785, 0.5885], ["Nd", 0.4545, 0.2158, 0.8182], ["O", 0.7812, 0.2147, 0.7569], ["O", 0.2075, 0.3604, 0.588], ["Nd", 0.3322, 0.8423, 0.6215], ["O", 0.4964, 0.4981, 0.9645], ["O", 0.6961, 0.3173, 0.8361], ["Ba", 0.4901, 0.3467, 0.6767], ["O", 0.9652, 0.248, 0.8437], ["Ba", 0.2868, 0.8268, 0.8051], ["O", 0.9772, 0.4606, 0.7934], ["O", 0.7347, 0.4391, 0.6458], ["O", 0.3477, 0.3407, 0.8446], ["O", 0.1041, 0.829, 0.6449], ["Nd", 0.9367, 0.6187, 0.6207], ["O", 0.9885, 0.0028, 0.5891]]}, "definitions": "The barrier for holes is the channel's valence edge less the insulator's, and that for electrons is the insulator's conduction edge less the channel's. By our own rule, the glass's valence edge passes over one filled level for every 20 anions, which in oxides usually puts it 0.2 to 0.7 eV under the highest, and with nitrogen can put it further. Its conduction edge passes over up to as many empty levels that are spread over fewer than ten atoms.", "run_times": ["r²SCAN and HSE06 on the channel's crystal in our DFT code (8 atoms): 8 s on 16 vCPUs (Intel Xeon).", "melt, quench and vibrations of the glass with PET-MAD, 6 runs (90 atoms): 1,084 to 1,585 s each on 4 vCPUs (AMD EPYC).", "r²SCAN relaxation of the glass in our DFT code, 6 runs (90 atoms): 203 to 936 s each on 16 vCPUs (AMD EPYC, Intel Xeon).", "levels of the glass in our DFT code, once with HSE06 and twice with dielectric-dependent PBE0, 6 runs (90 atoms): 260 to 542 s each on 16 vCPUs (AMD EPYC).", "melt and quench of the insulator on the channel with PET-MAD, 10 runs (261 atoms): 776 to 1,365 s each on 16 vCPUs (AMD EPYC, Intel Xeon).", "r²SCAN relaxation of the stack in our DFT code, 10 runs (357 atoms): 245 to 830 s each on 16 vCPUs (AMD EPYC, Intel Xeon)."]}